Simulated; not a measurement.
{"formula": "NbVB3", "space_group": "Cmcm", "property": "electric field gradients and quadrupole couplings", "method": {"name": "r²SCAN", "program": "dft", "known_error": "In our tests on 74 crystals, 83 quadrupole couplings of various elements lay typically 10% from the measured ones, and within 25% four times in five, though small ones can be far off."}, "notes": ["The gradients are for atoms at rest. Vzz is the tensor's principal value of largest size. A coupling is the size of eQVzz/h, for the isotope's tabulated quadrupole moment Q (Stone, IAEA, INDC(NDS)-0833, 2021). A site's number counts its element's sites in the structure's order."], "caution": "Some of these results are doubtful; see the notes after them.", "structure": {"cell": {"a": 3.2, "b": 18.771, "c": 3.053}, "sites": [["Nb", "4c", 0, 0.0726, 0.25], ["V", "4c", 0, 0.7946, 0.25], ["B", "4c", 0, 0.3777, 0.25], ["B", "4c", 0, 0.4759, 0.25], ["B", "4c", 0, 0.673, 0.25]], "relaxed_in": "r²SCAN", "starting_structure": "a calculated one from the Alexandria database"}, "values": {"sites": {"Nb": {"Vzz_1e21_V_per_m2": 3.92, "asymmetry": 0.39, "isotope": "93Nb", "quadrupole_coupling_size_MHz": 30.3, "highest_NQR_line_MHz": 4.99}, "V": {"Vzz_1e21_V_per_m2": -2.7, "asymmetry": 0.2, "isotope": "51V", "quadrupole_coupling_size_MHz": 3.4, "highest_NQR_line_MHz": 0.725}, "B1": {"Vzz_1e21_V_per_m2": -0.22, "asymmetry": 0.46, "Vzz_axis": "along a", "isotope": "11B", "quadrupole_coupling_size_MHz": 0.218, "highest_NQR_line_MHz": 0.113}, "B2": {"Vzz_1e21_V_per_m2": 0.14, "asymmetry": 0.07, "Vzz_axis": "along b (towards a neighbouring B)", "isotope": "11B", "quadrupole_coupling_size_MHz": 0.138, "highest_NQR_line_MHz": 0.069}, "B3": {"Vzz_1e21_V_per_m2": 0.03}}}, "ground_state": {"method": "r²SCAN", "program": "dft", "energy_above_hull_meV_per_atom": 11, "magnetic_order": "none"}, "notes_on_the_results": {"notes": ["By Löwdin's projections, B1's p orbital along the axis of Vzz holds 0.93 electrons, and the two across it 0.84 each on average; B2's p orbital along the axis of Vzz holds 0.83 electrons, and the two across it 0.88 each on average; B3's p orbital along the axis of Vzz holds 0.84 electrons, and the two across it 0.93 each on average. These counts move charge from anions to cations, so they compare only between sites with like neighbours, and to about 0.03 electron. In our tests an imbalance of under 0.2 electron followed the gradient poorly.", "At Nb and V, a coarser mesh of k-points may change the gradient by up to a quarter, or by 0.04 × 10²¹ V/m² where it is small.", "At B3 the asymmetry comes out as 0.24, with Vzz along c, and 11B's coupling and highest NQR line as 0.028 and 0.014 MHz. Only Vzz is given as a value, and it shows only that the gradient is near zero, since in a metal so small a one may be mostly the k-mesh's noise."]}, "run_times": {"this_property": ["r²SCAN single point with electric field gradients, 2 runs (10 atoms): 10 s (2,080 k-points) and 15 s (4,104 k-points) on 16 vCPUs (AMD EPYC).", "r²SCAN single point (10 atoms, 960 k-points): 18 s on 4 vCPUs (AMD EPYC).", "Together these used 7.9 vCPU-minutes."]}}